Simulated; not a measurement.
{"formula": "RbK2AgO2", "space_group": "Pnnm", "property": "Bader charges", "method": {"name": "r²SCAN, with Bader's analysis of the density", "program": "our DFT code", "known_error": "In our tests on over 100 crystals, our DFT code's and VASP's mean charges of an element differed by 0.01 e in the median, and by about 0.3 e at most, in perchlorates, where our DFT code's match a calculation with all the electrons."}, "notes": ["A Bader charge is not an oxidation state: in a salt it's usually smaller, and in an alloy it also counts how the atoms share the space.", "Our own script averages the atoms' charges, and gives any maximum of the density on a bond between two like atoms of a non-metal or metalloid to those atoms.", "The remaining notes are on the crystal's structure and ground state.", "r²SCAN puts Cu's and Ag's filled d levels too high, so such a compound's gap is typically 0.8 to 1.5 eV too narrow, and can close."], "structure": {"cell": {"a": 5.861, "b": 11.004, "c": 4.338}, "sites": [["Rb", "2a", 0, 0, 0], ["K", "4g", 0.3908, 0.2408, 0], ["Ag", "2c", 0, 0.5, 0], ["O", "4g", 0.2448, 0.629, 0]], "relaxed_in": "r²SCAN", "starting_structure": "a calculated one, made by putting other elements into a structure from the Materials Project or the Crystallography Open Database and relaxing it with the learned potential PET-OMat"}, "values": {"mean_charges_e": {"Rb": 0.8, "K": 0.79, "Ag": 0.21, "O": -1.29}, "mean_basin_volumes_Å3": {"Rb": 28.0, "K": 21.4, "Ag": 31.5, "O": 18.8}}, "ground_state": {"method": "r²SCAN", "program": "our DFT code", "energy_above_hull_meV_per_atom": 5, "magnetic_order": "none"}, "run_times": {"this_property": ["Our DFT code, r²SCAN single point with Bader charges (12 atoms, 140 k-points): 26 s on 4 vCPUs (Intel Xeon)."]}}